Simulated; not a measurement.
{"series": "Loss of a proton from La(III) with 1 × L, at a net charge of 0", "what_changes": "the ligand L", "about": "These values are gathered from the members' own records, and the series may have further members that aren't given here. A pair of members is compared in the methods that have both. The methods disagree on it if two put it in opposite orders, each by more than any stated margin, and it's otherwise too close to tell if one is within that margin. Signs are counted likewise. A percentage is null where the mean size is within the margin. Agreement between methods doesn't show that they're right.", "quantities": [{"quantity": "pKa, with 12 outer waters", "methods_and_checks": ["Single points in def2-TZVPD and SMD water, with any CCSD(T) in a local approximation (DLPNO) and near its basis limit, on B3LYP-D4's structures and vibrations of the lowest forms that a learned potential proposed, at 25 °C. Any CCSD(T) has ωB97M-V's outer waters. All methods share their arrangements, which scatter by about 6 kJ/mol a solute, so small differences between members may be chance. Against 183 pKa values of complexes and oxoacids that were measured, or follow from measured constants, ωB97M-V's values with 12 outer waters were 1.6 powers of ten off on average (26% of their mean size), with a mean error of −0.3. The other methods' average misses were: PBE0-D3(BJ) 2.2, r²SCAN-D4 2.6, CCSD(T) 2.1 (on 81). Between like-charged cases that differ only in the ion or the ligand, the 1548 changes were off by 55% of their measured mean size, and 90% of the 1221 of a power of ten or more had the right sign. Within one oxidation state, the 563 changes were off by 80% of their measured mean size, and 85% of the 362 of a power of ten or more had the right sign. The check of ωB97M-V, whose marks were 2 powers of ten, 50% and 85%, was missed. "], "members": [{"member": "1-hydroxyethane-1,1-diphosphonate", "note": "[La(C₂H₅O₇P₂)(H₂O)₅] ⇌ [La(C₂H₄O₇P₂)(H₂O)₅]⁻ + H⁺.", "ωB97M-V": 5.0, "PBE0-D3(BJ)": 4.4, "r²SCAN-D4": 3.5}, {"member": "citrate", "note": "[La(C₆H₅O₇)(H₂O)₆] ⇌ [La(C₆H₅O₇)(OH)(H₂O)₅]⁻ + H⁺.", "ωB97M-V": 12.3, "PBE0-D3(BJ)": 10.5, "r²SCAN-D4": 10.3}], "agreement": {"margin": 0.5, "all methods": {"on_each_member's_sign": {"agree": 2, "disagree": 0}, "on_each_pair's_order": {"agree": 1, "disagree": 0}}, "PBE0-D3(BJ) against ωB97M-V": {"on_each_member's_sign": {"agree": 2, "disagree": 0}, "on_each_pair's_order": {"agree": 1, "disagree": 0}, "mean_difference": -1.2, "mean_absolute_difference_as_percent_of_the_mean_size": 13.9, "mean_absolute_difference_in_changes_between_members_as_percent_of_their_mean_size": 16.4}, "r²SCAN-D4 against ωB97M-V": {"on_each_member's_sign": {"agree": 2, "disagree": 0}, "on_each_pair's_order": {"agree": 1, "disagree": 0}, "mean_difference": -1.75, "mean_absolute_difference_as_percent_of_the_mean_size": 20.2, "mean_absolute_difference_in_changes_between_members_as_percent_of_their_mean_size": 6.8}}}, {"quantity": "pKa, with no outer waters", "methods_and_checks": ["Single points in def2-TZVPD and SMD water, with any CCSD(T) in a local approximation (DLPNO) and near its basis limit, on B3LYP-D4's structures and vibrations of the lowest forms that a learned potential proposed, at 25 °C. Each species' form was chosen by ωB97M-V, allowing for outer waters, and so needn't be its lowest without them, or in another method. Against 184 pKa values of complexes and oxoacids that were measured, or follow from measured constants, ωB97M-V's values with no outer waters were 3.7 powers of ten off on average (61% of their mean size), with a mean error of −1.6. The other methods' average misses were: PBE0-D3(BJ) 3.7, r²SCAN-D4 3.6, LC-ωPBE-D3(BJ) 3.8, CCSD(T) 4.3 (on 98). Between like-charged cases that differ only in the ion or the ligand, the 1583 changes were off by 91% of their measured mean size, and 87% of the 1256 of a power of ten or more had the right sign. Within one oxidation state, the 564 changes were off by 118% of their measured mean size, and 85% of the 363 of a power of ten or more had the right sign. The check of ωB97M-V, whose marks were 2 powers of ten, 50% and 85%, was missed. "], "members": [{"member": "1-hydroxyethane-1,1-diphosphonate", "note": "[La(C₂H₅O₇P₂)(H₂O)₅] ⇌ [La(C₂H₄O₇P₂)(H₂O)₅]⁻ + H⁺.", "ωB97M-V": 9.7, "PBE0-D3(BJ)": 11.9, "r²SCAN-D4": 10.4, "LC-ωPBE-D3(BJ)": 12.3}, {"member": "citrate", "note": "[La(C₆H₅O₇)(H₂O)₆] ⇌ [La(C₆H₅O₇)(OH)(H₂O)₅]⁻ + H⁺.", "ωB97M-V": 13.7, "PBE0-D3(BJ)": 13.9, "r²SCAN-D4": 13.8, "LC-ωPBE-D3(BJ)": 15.1}], "agreement": {"margin": 0.5, "all methods": {"on_each_member's_sign": {"agree": 2, "disagree": 0}, "on_each_pair's_order": {"agree": 1, "disagree": 0}}, "PBE0-D3(BJ) against ωB97M-V": {"on_each_member's_sign": {"agree": 2, "disagree": 0}, "on_each_pair's_order": {"agree": 1, "disagree": 0}, "mean_difference": 1.2, "mean_absolute_difference_as_percent_of_the_mean_size": 10.3, "mean_absolute_difference_in_changes_between_members_as_percent_of_their_mean_size": 50.0}, "r²SCAN-D4 against ωB97M-V": {"on_each_member's_sign": {"agree": 2, "disagree": 0}, "on_each_pair's_order": {"agree": 1, "disagree": 0}, "mean_difference": 0.4, "mean_absolute_difference_as_percent_of_the_mean_size": 3.4, "mean_absolute_difference_in_changes_between_members_as_percent_of_their_mean_size": 15.0}, "LC-ωPBE-D3(BJ) against ωB97M-V": {"on_each_member's_sign": {"agree": 2, "disagree": 0}, "on_each_pair's_order": {"agree": 1, "disagree": 0}, "mean_difference": 2.0, "mean_absolute_difference_as_percent_of_the_mean_size": 17.1, "mean_absolute_difference_in_changes_between_members_as_percent_of_their_mean_size": 30.0}}}]}